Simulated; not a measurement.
{"formula": "Ca6Cu2Al", "space_group": "Immm", "property": "electric field gradients and quadrupole couplings", "method": {"name": "r²SCAN", "program": "dft", "known_error": "In our tests on 74 crystals, 83 quadrupole couplings of various elements lay typically 10% from the measured ones, and within 25% four times in five, though small ones can be far off."}, "notes": ["The gradients are for atoms at rest. Vzz is the tensor's principal value of largest size. A coupling is the size of eQVzz/h, for the isotope's tabulated quadrupole moment Q (Stone, IAEA, INDC(NDS)-0833, 2021). A site's number counts its element's sites in the structure's order."], "caution": "Some of these results are doubtful; see the notes after them.", "values": {"sites": {"Ca1": {"Vzz_1e21_V_per_m2": 1.86, "asymmetry": 0.29, "isotope": "43Ca", "quadrupole_coupling_size_MHz": 1.84, "highest_NQR_line_MHz": 0.39}, "Ca2": {"Vzz_1e21_V_per_m2": -1.38, "asymmetry": 0.09, "isotope": "43Ca", "quadrupole_coupling_size_MHz": 1.37, "highest_NQR_line_MHz": 0.293}, "Ca3": {"Vzz_1e21_V_per_m2": -0.96, "asymmetry": 0.9, "isotope": "43Ca", "quadrupole_coupling_size_MHz": 0.947, "highest_NQR_line_MHz": 0.185}, "Cu1": {"Vzz_1e21_V_per_m2": -3.92, "asymmetry": 0.33, "Vzz_axis": "along b (towards a neighbouring Cu)", "isotope": "63Cu", "quadrupole_coupling_size_MHz": 20.9, "highest_NQR_line_MHz": 10.6}, "Cu2": {"Vzz_1e21_V_per_m2": 2.69, "asymmetry": 0.26, "Vzz_axis": "along a", "isotope": "63Cu", "quadrupole_coupling_size_MHz": 14.3, "highest_NQR_line_MHz": 7.24}, "Al1": {"Vzz_1e21_V_per_m2": -1.45, "asymmetry": 0.49, "isotope": "27Al", "quadrupole_coupling_size_MHz": 5.13, "highest_NQR_line_MHz": 1.48}, "Al2": {"Vzz_1e21_V_per_m2": 1.94, "asymmetry": 0.4, "isotope": "27Al", "quadrupole_coupling_size_MHz": 6.88, "highest_NQR_line_MHz": 2.0}}}, "structure": {"cell": {"a": 9.728, "b": 10.067, "c": 10.776}, "sites": [["Ca", "8l", 0, 0.3057, 0.2382], ["Ca", "8m", 0.2006, 0, 0.1739], ["Ca", "8n", 0.2842, 0.3161, 0], ["Cu", "4g", 0, 0.1297, 0], ["Cu", "4i", 0, 0, 0.3867], ["Al", "2b", 0, 0.5, 0.5], ["Al", "2d", 0.5, 0, 0.5]], "relaxed_in": "r²SCAN", "starting_structure": "a calculated one from the Alexandria database"}, "ground_state": {"method": "r²SCAN", "program": "dft", "energy_above_hull_meV_per_atom": 39, "magnetic_order": "none"}, "notes_on_the_results": {"notes": ["By Löwdin's projections, Cu1's d orbitals hold 9.78 electrons, and dxy + dx²−y² − (dxz + dyz)/2 − dz² is +0.01, with z along the axis of Vzz; Cu2's d orbitals hold 9.79 electrons, and dxy + dx²−y² − (dxz + dyz)/2 − dz² is 0.00, with z along the axis of Vzz. These counts move charge from anions to cations, so they compare only between sites with like neighbours, and to about 0.03 electron. A positive imbalance makes Vzz more positive, but uneven p orbitals, which aren't counted, often outweigh it.", "At Ca1, Ca2, Ca3, Al1 and Al2, a coarser mesh of k-points may change the gradient by up to a quarter, or by 0.04 × 10²¹ V/m² where it is small.", "Where the asymmetry is near 1, Vzz's sign and axis say little."]}, "run_times": {"this_property": ["r²SCAN single point with electric field gradients, 2 runs (18 atoms): 15 s (192 k-points) and 35 s (384 k-points) on 16 vCPUs.", "r²SCAN single point (18 atoms, 192 k-points): 18 s on 16 vCPUs (AMD EPYC).", "Together these used 18 vCPU-minutes."]}}